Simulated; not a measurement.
{"formula": "K2TaCl4F2", "space_group": "C2/m", "property": "refractive index and optical absorption", "method": {"name": "r²SCAN+rVV10 by independent particles, moved to HSE06's gap, without excitons, local fields, phonons or spin–orbit coupling", "program": "dft", "known_error": "We have no test on magnets, and in our tests on 54 other crystals with direct gaps over 1.2 eV, it missed the refractive index measured below the gap by 3% on average."}, "notes": ["In a magnet one shift for all transitions is crude, and those within an ion's own shell, which colour many such crystals, are missing.", "Spin–orbit coupling, which is left out, may change the gap and this spectrum.", "The onsets share the error of HSE06's gap. In our one test on a magnet of a 4d or 5d metal HSE06's gap was about 2 eV wider than the measured one, and in 44 magnetic insulators of 3d metals it missed by 0.7 eV on average.", "The remaining notes are on the crystal's structure and ground state.", "Without a U, the gap in r²SCAN+rVV10 of a compound with moments on an open d shell can be several times too narrow.", "The magnetic orders were compared without spin–orbit coupling, which is strong on Ta, and can change which is lowest.", "r²SCAN+rVV10 can choose the wrong magnetic order, or give one to a crystal that really has none."], "caution": "Some of these results are doubtful; see the notes after them.", "values": {"refractive_index_at_long_wavelengths": 1.7, "electronic_permittivity": 2.89, "refractive_index_at_589_nm": 1.74, "refractive_index_at_589_nm_by_polarisation": {"at 6° from a": 1.64, "along b": 1.79, "nearly perpendicular to the ab plane": 1.79}, "birefringence_at_long_wavelengths": 0.115, "birefringence_at_589_nm": 0.149, "abbe_number": null, "onset_of_direct_absorption_at_1_per_μm_eV": 2.82, "onset_above_band_gap_eV": 0.34, "onset_of_direct_absorption_at_10_per_μm_eV": 2.86, "direct_absorption_at_589_nm_per_μm": 0, "efficiency_of_an_ideal_solar_cell_0.5_μm_thick_by_direct_absorption_percent": 3.3}, "structure": {"cell": {"a": 8.563, "b": 9.871, "c": 6.486, "beta": 130.21}, "sites": [["K", "4g", 0, 0.2171, 0], ["Ta", "2c", 0, 0, 0.5], ["Cl", "4h", 0, 0.2473, 0.5], ["Cl", "4i", 0.2891, 0, 0.983], ["F", "4i", 0.171, 0, 0.4064]], "relaxed_in": "r²SCAN+rVV10", "starting_structure": "a calculated one, made by putting other elements into a structure from the Materials Project or the Crystallography Open Database and relaxing it with the learned potential PET-OMat"}, "ground_state": {"method": "r²SCAN+rVV10", "program": "dft", "energy_above_hull_meV_per_atom": 16, "magnetic_order": "antiferromagnetic"}, "notes_on_the_results": {"notes": ["Every transition is moved up by 1.08 eV, which makes the least direct gap 2.49 eV, as in HSE06. That is also its band gap.", "The transition across r²SCAN+rVV10's least direct gap is forbidden or nearly so: its Kane energy 2|p|²/m is under 0.01 eV. No transition at that point up to 3.0 eV higher has a mean Kane energy of 1 eV.", "Direct absorption that is under 1 per μm, but can still matter in a thick piece, begins at the least direct gap of 2.49 eV.", "Some polarisation reaches 1 per μm at 2.82 eV, but from 3.04 to 5.74 eV none does, and only at 5.97 eV do they all. The first polarisation lies perpendicular to the ab plane and the last at 8° from a, 82° apart. In between, the strongest absorption falls back to 0.00 per μm, at 3.25 eV.", "Up to 9 eV, the mean ε₂, smoothed by 0.1 eV, has peaks of 0.86 at 2.9 eV and 2.3 at 6.5 eV.", "The mean index rises by 0.0642 from 656 to 486 nm, for an Abbe number of 11.6, which doesn't count, since the crystal absorbs at or near those wavelengths.", "Sunlight (AM1.5G) offers 6.4 mA/cm² above the band gap of 2.49 eV, of which a film 500 nm thick on a mirror, with no reflection at its front, absorbs 1.7. With only the radiative loss of a perfect absorber with that gap, a film's efficiency would be 3.3%.", "A weaker band lies below the main absorption, and the onset at 1 per μm may be either's."]}, "run_times": {"this_property": ["HSE06 single point with band energies (18 atoms, 30 k-points, bands at 5 k-points, spin-polarised): 82 s on 16 vCPUs (Intel Xeon).", "r²SCAN+rVV10 single point with independent-particle optics (18 atoms, 100 k-points, 50-point k-mesh for the optics, 161 bands, k·p interpolation between the k-points, spin-polarised): 74 s on 16 vCPUs (Intel Xeon).", "r²SCAN+rVV10 single point with independent-particle optics (18 atoms, 100 k-points, 1 k-point for the optics, 37 empty bands, spin-polarised): 66 s on 16 vCPUs (Intel Xeon).", "Together these used 59 vCPU-minutes."]}}